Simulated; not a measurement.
{"formula": "NiCr(PO4)2", "space_group": "P2_1/m", "property": "magnetic ground state among collinear orders", "method": {"name": "r²SCAN+U (U = 2.4 eV on Ni and 1 eV on Cr)", "program": "dft", "known_error": "On oxides and halides with a U in our tests, it told rightly whether a magnet has a net moment or is an antiferromagnet in 158 of 184, missed measured ordered moments by 0.3 μB on average, and gave an order to 10 of 11 that really have none."}, "notes": ["The moments are spins alone, and a site's is that within a sphere whose radius is about 0.4 of its atom's shortest bond.", "A label such as O1 counts that element's sites, in the structure's order.", "In our tests on oxides, the gap in r²SCAN with a U missed measured ones by 0.5 eV on average, and was about as often too wide as too narrow."], "caution": "Some of these results are doubtful; see the notes after them.", "structure": {"cell": {"a": 4.744, "b": 5.689, "c": 9.749, "beta": 88.81}, "sites": [["Ni", "2e", 0.048, 0.25, 0.2319], ["Cr", "2e", 0.4677, 0.25, 0.7288], ["P", "2e", 0.5845, 0.25, 0.4078], ["P", "2e", 0.8813, 0.25, 0.9061], ["O", "2e", 0.1949, 0.25, 0.8676], ["O", "2e", 0.2708, 0.25, 0.3975], ["O", "2e", 0.6565, 0.25, 0.5627], ["O", "2e", 0.8383, 0.25, 0.0574], ["O", "4f", 0.2765, 0.5447, 0.1692], ["O", "4f", 0.2655, 0.5374, 0.6642]], "relaxed_in": "r²SCAN+U (U = 2.4 eV on Ni and 1 eV on Cr)", "starting_structure": "a calculated one from the Materials Project"}, "values": {"magnetic_order": "antiferromagnetic", "kind_of_order_is_decided_in_this_method": true, "net_moment_μB_per_formula_unit": 0.0, "site_moments_μB": {"Ni": [1.69, -1.69], "Cr": [1.81, -1.81], "O1": [0.04, -0.04], "O3": [0.06, -0.06], "O5": [0.05, -0.05, 0.0]}, "list_of_orders": [{"order": "the ground state's order (spins opposed in all of the Cr–Ni pairs at 3.67 Å, none at 3.69 Å, all at 3.75 Å, none at 3.77 Å and none at 5.25 Å)", "energy_meV_per_magnetic_atom": -2.0}, {"order": "spins opposed in none of the Cr–Ni pairs at 3.67 Å, all at 3.69 Å, all at 3.75 Å, none at 3.77 Å and all at 5.25 Å", "energy_meV_per_magnetic_atom": -1.3}, {"order": "spins opposed in none of the Cr–Ni pairs at 3.67 Å, all at 3.69 Å, none at 3.75 Å, all at 3.77 Å and none at 5.25 Å", "energy_meV_per_magnetic_atom": -0.8}, {"order": "spins opposed in all of the Cr–Ni pairs at 3.67 Å, none at 3.69 Å, all at 3.75 Å, none at 3.77 Å and all at 5.25 Å", "energy_meV_per_magnetic_atom": -0.4}, {"order": "parallel spins", "energy_meV_per_magnetic_atom": 0}, {"order": "Cr opposed to Ni (spins opposed in all of the Cr–Ni pairs at 3.67 Å, all at 3.69 Å, all at 3.75 Å, all at 3.77 Å and all at 5.25 Å)", "energy_meV_per_magnetic_atom": 11.7}]}, "ground_state": {"method": "r²SCAN+U", "program": "dft", "energy_above_hull_meV_per_atom": 66}, "notes_on_the_results": {"notes": ["By their coarse meshes of k-points, the list's energies can be several meV off.", "Spins are opposed in half of the Cr–Ni pairs at 3.68 Å and in half at 3.77 Å. The spins form (010) layers 2.8 Å apart, two up and two down.", "This is the lowest state found from 41 collinear starts. The list's distances and energies, per Ni or Cr atom, are from rougher runs with fewer k-points, on the structure relaxed from parallel spins. With the two compared states relaxed and with the full k-points, this state lies 2.3 meV per Ni or Cr atom below parallel spins. The list leaves out further states, from +0.4 up.", "In its magnetic order, a distortion shifts atoms by up to 0.04 Å, which is averaged out in the structure that is given. Before that averaging, Cr has 6 O at 1.84 to 2.01 Å.", "The electrons with a U may settle in several states, and this is the lowest that a search found in this cell."]}}